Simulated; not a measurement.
{"formula": "K2In3", "space_group": "I4/mmm", "property": "Bader charges", "method": {"name": "r²SCAN, with Bader's analysis of the density", "program": "our DFT code", "known_error": "In our tests on over 100 crystals, our DFT code's and VASP's mean charges of an element differed by 0.01 e in the median, and by about 0.3 e at most, in perchlorates, where our DFT code's match a calculation with all the electrons."}, "notes": ["Sites are numbered by element in the order of the structure's list, and are given only where an element's atoms differ by 0.05 e or more.", "A Bader charge is not an oxidation state: in a salt it's usually smaller, and in an alloy it also counts how the atoms share the space.", "Our own script averages the atoms' charges, and gives any maximum of the density on a bond between two like atoms of a non-metal or metalloid to those atoms."], "caution": "The crystal's structure or ground state is in some doubt; see the notes after the results.", "values": {"mean_charges_e": {"K": 0.75, "In": -0.5}, "charges_of_unlike_sites_e": {"In1": -0.66, "In2": -0.41}, "mean_basin_volumes_Å3": {"K": 26.2, "In": 42.2}}, "structure": {"cell": {"a": 6.847, "c": 15.277}, "sites": [["K", "4d", 0, 0.5, 0.25], ["K", "4e", 0, 0, 0.3913], ["In", "4e", 0, 0, 0.1532], ["In", "8i", 0.2964, 0, 0]], "relaxed_in": "r²SCAN", "starting_structure": "a calculated one from the Alexandria database"}, "ground_state": {"method": "r²SCAN", "program": "our DFT code", "energy_above_hull_meV_per_atom": 1, "magnetic_order": "none"}, "notes_on_the_results": {"notes": ["The remaining notes are on the crystal's structure and ground state.", "In r²SCAN, a gap as narrow as this crystal's is often half the real one, or less."]}, "run_times": {"this_property": ["Our DFT code, r²SCAN single point with Bader charges (10 atoms, 147 k-points): 15 s on 4 vCPUs (AMD EPYC)."]}}